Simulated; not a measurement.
{"formula": "SrYCuS3", "space_group": "Cmcm", "property": "large polarons", "method": {"name": "r²SCAN, by Fröhlich's model and Feynman's solution of it, from the band masses, the Born charges and the vibrations at Γ", "program": "dft", "known_error": "In our tests on six simple semiconductors and halides, the electrons' coupling lay within 20% of the value that follows from measurements in five (listed by Devreese, arXiv:cond-mat/0004497) and was half of it in CuCl (whose measured phonon we took from memory), and holes, edges of d or f bands and compounds of Pb, Bi or Po weren't tested."}, "notes": ["Masses are in electron masses, at the polar phonons' energy from each band edge, and α is the Fröhlich coupling. The model leaves out short-range forces, which can trap a carrier whatever its α.", "Here k is in the reciprocal vectors of the cell that is given.", "The remaining notes are on the crystal's structure and ground state.", "r²SCAN puts Cu's and Ag's filled d levels too high, so such a compound's gap is typically 0.6 to 1.1 eV too narrow, and can close."], "structure": {"cell": {"a": 3.935, "b": 13.002, "c": 10.223}, "sites": [["Sr", "4c", 0, 0.2515, 0.25], ["Y", "4a", 0, 0, 0], ["Cu", "4c", 0, 0.5276, 0.25], ["S", "4c", 0, 0.9245, 0.25], ["S", "8f", 0, 0.3638, 0.5701]], "relaxed_in": "r²SCAN", "starting_structure": "a calculated one from the Alexandria database"}, "values": {"electron_frohlich_coupling": 1.71, "electron_polaron_binding_meV": 56, "electron_polaron_mass_m_e": 0.92, "hole_frohlich_coupling": 2.03, "hole_polaron_binding_meV": 66, "hole_polaron_mass_m_e": 1.5, "mean_longitudinal_polar_phonon_meV": 32}, "ground_state": {"method": "r²SCAN", "program": "dft", "energy_above_hull_meV_per_atom": 0, "magnetic_order": "none"}, "notes_on_the_results": {"notes": ["ε∞ is 5.98 and ε₀ is 14.3, and 1/ε∞ − 1/ε₀, as a mean over directions, is 0.0970. The longitudinal polar modes that screen most lie between 18 and 40 meV.", "Electrons, at the zone-boundary point k = (0, 1, 0): the conductivity mass is 0.65, and α uses ⟨√m⟩² = 0.69. Summed over the polar modes, α is 1.71, and with a mean phonon of 32 meV the length √(ħ/2mω) is 13.1 Å. The polaron is bound by 55.9 meV, and its mass is 0.92.", "Holes, at Γ: the conductivity mass is 0.92, and α uses ⟨√m⟩² = 0.96. Summed over the polar modes, α is 2.03, and with a mean phonon of 32 meV the length √(ħ/2mω) is 11.1 Å. The polaron is bound by 66.3 meV, and its mass is 1.5. With the band's anisotropy, the coupling adds to the polaron's mass, to first order, as α = 2.44 would in a round band. By direction and band, the masses run from about 0.32 to 2.0 or more, so one mass stands for them only roughly.", "Each band within 0.12 eV of an edge is calculated out to 0.4 Å⁻¹ from it, and interpolated smoothly between the calculated directions. The conductivity mass is from the carriers' mean squared speed in those bands, by Boltzmann's weights. Their kT is set to two fifths of the phonons' energy, so that a parabolic band's current would be carried at that energy.", "For the coupling and the range of masses, a band is taken as a parabola in each direction, which understates α and the polaron's mass where it flattens further out. Where it doesn't reach the phonons' energy, the parabola is fitted where it comes nearest to that, and is rough. In the coupling, a split-off band counts by its Boltzmann factor at 300 K, or is left out if it's over 0.04 eV away and flat in some direction. A polaron's mass is the conductivity mass times the factor that Feynman's whole solution gives for the ellipsoid that best fits its band."]}, "run_times": {"this_property": ["r²SCAN DFPT Γ-point phonons, permittivity and Born charges with their ground state (12 atoms, 81 k-points, further k-points of its own for the field's response): 71 s on 16 vCPUs (AMD EPYC).", "r²SCAN single point with band energies, 2 runs (12 atoms, 48 k-points, bands at 56 k-points): 17 to 23 s each on 4 vCPUs (AMD EPYC).", "Together these used 22 vCPU-minutes."]}}